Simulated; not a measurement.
{"formula": "Sb2Te3", "space_group": "C2/m", "property": "spin–orbit splittings at the band edges", "method": {"name": "r²SCAN with spin–orbit coupling", "program": "dft", "known_error": "In our tests on 11 semiconductors with no atom heavier than tellurium, r²SCAN's split-off energies were typically 5% under the measured ones (in Carrier and Wei, arXiv:cond-mat/0403409), while its gaps are usually too narrow, and its spin splittings have had only one test against measurement (Sakano et al., arXiv:1205.3005)."}, "notes": ["The bands, and so the gap, were made self-consistent with spin–orbit coupling, with no atom moved.", "The crystal has an inversion, which with time reversal keeps every level twofold, so no band's spins are split.", "Coordinates of k are in the reciprocal axes of the conventional cell.", "The remaining notes are on the crystal's structure and ground state.", "The ground state's two gaps alone don't show whether spin–orbit coupling has inverted the bands.", "Without spin–orbit coupling, a narrow gap in r²SCAN+rVV10 of a compound of Sb, Te, Hg or Tl can be too wide as well as too narrow.", "With spin–orbit coupling a gap in r²SCAN+rVV10 is usually too narrow, unless the bands are inverted, so it needn't be nearer the real one than the gap without."], "caution": "Some of these results are doubtful; see the notes after them.", "structure": {"cell": {"a": 15.461, "b": 4.247, "c": 10.174, "beta": 95.43}, "sites": [["Sb", "4i", 0.0184, 0, 0.2856], ["Sb", "4i", 0.2352, 0, 0.6836], ["Te", "4i", 0.1697, 0, 0.1455], ["Te", "4i", 0.3638, 0, 0.5035], ["Te", "4i", 0.427, 0, 0.138]], "relaxed_in": "r²SCAN+rVV10", "starting_structure": "a calculated one from the Materials Project"}, "values": {"r²SCAN_gap_without_the_coupling_eV": 0.35, "r²SCAN_gap_with_the_coupling_eV": 0.23, "valence_top_at": "near k = (0.52, 0, −0.04)", "conduction_bottom_at": "near k = (0.78, 0, −0.14)", "valence_spin_splitting_meV": 0, "valence_spin_splitting_coefficient_α_eV_Å": 0, "conduction_spin_splitting_meV": 0, "conduction_spin_splitting_coefficient_α_eV_Å": 0}, "measured": ["Measured on Sb2Te3 (phase not stated): band gap 0.3 eV (approximate value, p-type).", "Measured on Sb2Te3 (rhombohedral, R-3m): band gap 0.3 eV."], "ground_state": {"method": "r²SCAN+rVV10", "program": "dft", "energy_above_hull_meV_per_atom": 41, "magnetic_order": "none"}, "notes_on_the_results": {"notes": ["In so narrow a gap the coupling may have inverted the bands, which this calculation doesn't check.", "Without the coupling, neither edge is a threefold level that lies clear of the other bands, so no split-off energy is given.", "The remaining notes are on the crystal's structure and ground state.", "The crystal lies 41 meV per atom above another structure of this formula, a measured one (COD 9007590) in space group R-3m, whose strongest bonds, judged by their lengths, form layers."]}, "run_times": {"this_property": ["r²SCAN single point, 2 runs (10 atoms): 8 s (36 k-points) and 12 s (120 k-points) on 4 vCPUs (AMD EPYC).", "r²SCAN single point with band energies, 4 runs (10 atoms, 81 k-points): from 8 s (bands at 68 k-points) to 12 s (bands at 132 k-points) on 16 vCPUs (AMD EPYC), summing to 41 s.", "r²SCAN single point with band energies, 2 runs (10 atoms, 81 k-points): 13 s (bands at 10 k-points) and 16 s (bands at 30 k-points) on 4 vCPUs (AMD EPYC).", "r²SCAN+SOC single point with band energies (10 atoms, 60 k-points, with a search for the band edges): 7.9 min on 16 vCPUs (AMD EPYC).", "Together these used 2.4 vCPU-hours."]}}